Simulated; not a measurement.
{"formula": "La2NiSi3", "space_group": "P6/mmm", "property": "electric field gradients and quadrupole couplings", "method": {"name": "r²SCAN", "program": "our DFT code", "known_error": "In our tests on 74 crystals, 83 quadrupole couplings of various elements lay typically 10% from the measured ones, and within 25% four times in five, though small ones can be far off."}, "notes": ["The gradients are for atoms at rest. Vzz is the tensor's principal value of largest size. A coupling is the size of eQVzz/h, for the isotope's tabulated quadrupole moment Q (Stone, IAEA, INDC(NDS)-0833, 2021). A site's number counts its element's sites in the structure's order.", "The gradient at Ni is less sure than the known error says. In our repeats of gradients over 0.3 × 10²¹ V/m² that passed our other checks, our DFT code's and VASP's sizes differed by over a quarter at 17 of 48 sites of Ni and 12 of 44 of Ir, against 4% of all others."], "caution": "Some of these results are doubtful; see the notes after them.", "structure": {"cell": {"a": 8.122, "c": 4.425}, "sites": [["La", "1a", 0, 0, 0], ["La", "3f", 0.5, 0, 0], ["Ni", "2d", "1/3", "2/3", 0.5], ["Si", "6m", 0.171, 0.342, 0.5]], "relaxed_in": "r²SCAN", "starting_structure": "a guess, made by putting other elements into another crystal's structure, and relaxing or resizing it with learned potentials"}, "values": {"sites": {"La1": {"Vzz_1e21_V_per_m2": 1.96, "asymmetry": 0.0, "Vzz_axis": "along c", "isotope": "139La", "quadrupole_coupling_size_MHz": 9.76, "highest_NQR_line_MHz": 2.09}, "La2": {"Vzz_1e21_V_per_m2": -3.48, "asymmetry": 0.29, "Vzz_axis": "along c", "isotope": "139La", "quadrupole_coupling_size_MHz": 17.3, "highest_NQR_line_MHz": 3.68}, "Ni": {"Vzz_1e21_V_per_m2": 3.64, "asymmetry": 0.0, "isotope": "61Ni", "quadrupole_coupling_size_MHz": 14.3, "highest_NQR_line_MHz": 7.13}, "Si": {"Vzz_1e21_V_per_m2": 2.43, "asymmetry": 0.06}}}, "ground_state": {"method": "r²SCAN", "program": "our DFT code", "energy_above_hull_meV_per_atom": 0, "magnetic_order": "none"}, "notes_on_the_results": {"notes": ["At Ni and Si, a coarser mesh of k-points may change the gradient by up to a quarter, or by 0.04 × 10²¹ V/m² where it is small."]}, "run_times": {"this_property": ["Our DFT code, r²SCAN single point with electric field gradients (12 atoms, 960 k-points): 11 s on 16 vCPUs (AMD EPYC).", "Our DFT code, r²SCAN single point with electric field gradients (12 atoms, 396 k-points): 24 s on 4 vCPUs (AMD EPYC).", "Together these used 4.5 vCPU-minutes."]}}